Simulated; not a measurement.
{"formula": "Tl2HgMnCl6", "space_group": "C2/m", "property": "magnetocrystalline anisotropy and orbital moments", "method": {"name": "r²SCAN with spin–orbit coupling, in the projected form, by second variation", "program": "dft", "known_error": "On insulators with first-row d³ or high-spin d⁵ ions in our tests, it missed the measured anisotropy by up to 0.35 meV per magnetic atom. On eight of those in the DFT code, second variation missed by up to 0.13 meV, which was half of that crystal's measured value, and gave the wrong sign for one with a tiny anisotropy. r²SCAN has no unique form for spins that can tilt. On 60 random magnets with small cells, in the DFT code but with older PAW data and coarser k-meshes, the spin–orbit part in its multicollinear form, which we trust less, differed from the projected form's by a median of 21%, and had the other sign for 6. In the projected form, second variation came within 10% of self-consistent runs for 56 of the 58 of those that had both."}, "notes": ["In the calculated order, spins are opposed in all of the Mn–Mn pairs at 7.08 Å and in none at 7.15 Å. The real crystal's pattern can be another.", "Spin–orbit coupling is added to the collinear state by second variation. In r²SCAN the spin moments within atomic spheres are Mn ±4.38 μB. This calculation leaves out the U, so its moments and gap differ from the ground state's. Without spin–orbit coupling, and on a rough k-mesh, the gap is about 1.3 eV.", "With so heavy an element, second variation can be a third off a self-consistent result.", "The anisotropy is for 0 K, and includes the dipolar energy. We haven't tested the orbital moments against measurements.", "The remaining notes are on the crystal's structure and ground state.", "In our tests on five chlorides and bromides, the gap in r²SCAN with a U was up to 1.5 eV too narrow.", "r²SCAN+U+rVV10 can choose the wrong magnetic order, or give one to a crystal that really has none."], "caution": "Some of these results are doubtful; see the notes after them.", "values": {"anisotropy_constant_MJ_per_m3": 0.017, "anisotropy_energy_meV_per_magnetic_atom": 0.028, "easy_axis": "[−0.14 0 1]", "hard_axis": "[0.84 0 1]", "direction_is_clear_of_the_known_error": false, "orbital_moments_μB": {"spins along [−0.14 0 1]": {"Mn": 0.003}, "spins along b": {"Mn": 0.003}}}, "structure": {"cell": {"a": 12.231, "b": 7.146, "c": 7.4, "beta": 126}, "sites": [["Tl", "4i", 0.2473, 0, 0.7354], ["Hg", "2a", 0, 0, 0], ["Mn", "2d", 0, 0.5, 0.5], ["Cl", "4i", 0.2534, 0, 0.1747], ["Cl", "8j", 0.0434, 0.2562, 0.306]], "relaxed_in": "r²SCAN+U+rVV10 (U = 1.7 eV on Mn)", "starting_structure": "a calculated one from the Open Quantum Materials Database"}, "ground_state": {"method": "r²SCAN+U+rVV10", "program": "dft", "energy_above_hull_meV_per_atom": 31, "magnetic_order": "antiferromagnetic"}, "notes_on_the_results": {"notes": ["The easiest direction comes out as [−0.14 0 1]. Spins along b cost 0.0278 meV per magnetic atom more, and along [0.84 0 1], the hardest, 0.0291. The barrier between the first two is K = 0.0170 MJ/m³, to within about 0.0001 from the k-points and their smearing. K is less than semilocal functionals usually miss by in an insulator, so which direction is easier isn't settled.", "In meV per magnetic atom, the energy along b less that along [−0.14 0 1] is made of +0.0294 from spin–orbit coupling in second variation and −0.0016 from the dipolar fields between the atoms (without a sample's shape). Half the change in each element's spin–orbit energy is Tl +0.0078, Hg +0.0017, Mn +0.0167, Cl +0.0031. That splits what two elements cause together equally between them, and would add up to the first part if second order were exact.", "Orbital moments are means over a site's atoms, projected on orthogonalised (Löwdin) atomic orbitals, in second variation, and positive where parallel to the atom's spin.", "The dipolar part is summed over the spin density of the run without spin–orbit coupling. It leaves out each atom's field on itself, taking an atom to be all the points that lie nearest to it. With touching spheres as the atoms, it would be −0.0022 meV per magnetic atom, in place of −0.0016.", "In its projected form, r²SCAN sees the spin density only along the direction that is being tested, so a tilt of the spins away from that direction has no exchange field.", "The finest k-mesh has 192 points, with a smearing of 0.05 eV. The directions are compared by their free energies at that smearing. The PAW data and the cutoff, of 528 eV, are the defaults of the DFT code."]}, "run_times": {"this_property": ["r²SCAN single point (20 atoms, 24 k-points, spin-polarised): 11 s on 8 vCPUs (Intel Xeon).", "NumPy and SciPy, dipolar sum over the spin density: 9 s on 8 vCPUs (Intel Xeon).", "r²SCAN single point with force-theorem magnetic anisotropy, continued from the converged state, 2 runs (20 atoms, 24 k-points, spin-polarised): 29 s and 85 s (192-point k-mesh for the non-self-consistent bands) on 8 vCPUs (Intel Xeon).", "Together these used 18 vCPU-minutes."]}}